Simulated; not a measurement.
{"formula": "ZrNb4S8", "space_group": "P6_3/mmc", "property": "optical response and colour of a metal", "method": {"name": "r²SCAN", "program": "dft", "known_error": "In our tests on 21 metals, its reflectance near 633 nm missed the measured one by 4 percentage points in the median, but by 19 to 28 in copper, TiN and AuAl₂, and in an earlier test by 38 in VN."}, "notes": ["The spectrum is that of independent particles, without local fields or spin–orbit coupling. The free electrons' damping isn't calculated, but taken as 0.1 eV. The transitions between bands are smeared by 0.1 eV, and their lifetimes, which would smooth peaks and dips, are left out.", "A reflectance is a flat surface's at normal incidence, and the colour is that of its mirror reflection in daylight. They and ε are means over polarisations. The film is free-standing and has that mean ε, and the sunlight is AM1.5G. The sphere is far smaller than the wavelength, and a value for a range is a mean over photon energy. The dip is the lowest clear local minimum from 390 to 750 nm, and its place is only rough."], "caution": "Some of these results are doubtful; see the notes after them.", "values": {"unscreened_plasma_energy_of_free_electrons_eV": null, "polarisation_of_plasmon_and_onset": "none, as they are those of the mean ε", "lowest_plasmon_eV": null, "interband_onset_eV": null, "reflectance_percent": {"450 nm": 35, "550 nm": 40, "633 nm": 37, "650 nm": 37}, "permittivity_at_633_nm": {"ε1": 11, "ε2": 8.8}, "dip_in_reflectance": {"wavelength_nm": 450, "reflectance_percent": 35}, "interband_ε2": {"0.5 eV": 1.9, "0.75 eV": 4.3, "1 eV": 7.1, "1.25 eV": 7.5, "1.5 eV": 13, "2 eV": 8.9, "3 eV": 10, "5 eV": 9.9}, "colour_CIELAB": {"L*": 69, "a*": -3, "b*": 4, "C*": 5}, "sunlight_absorbed_by_an_opaque_piece_percent": 61, "daylight_through_a_10_nm_film_percent": 36, "width_of_hyperbolic_range_eV": 0.0, "absorption_of_a_small_sphere_in_water_um2_per_um3": {"400 to 700 nm": 9.7, "700 to 1350 nm": 3.0}, "mean_interband_ε2_from_800_to_2500_nm": 6.8}, "structure": {"cell": {"a": 6.702, "c": 12.889}, "sites": [["Zr", "2a", 0, 0, 0], ["Nb", "2b", 0, 0, 0.25], ["Nb", "6h", 0.4943, 0.9886, 0.25], ["S", "4f", "1/3", "2/3", 0.1262], ["S", "12k", 0.1684, 0.3368, 0.6281]], "relaxed_in": "r²SCAN", "starting_structure": "a guess, made by putting other elements into another crystal's structure, and relaxing or resizing it with learned potentials"}, "ground_state": {"method": "r²SCAN", "program": "dft", "energy_above_hull_meV_per_atom": 0, "magnetic_order": "none"}, "notes_on_the_results": {"notes": ["In this method it is a semimetal, whose few free carriers depend on how the Fermi level is smeared. Their plasma energy comes out about 0.3 eV (0.4 across c and 0.3 along c), which is too rough to count as a value, and the plasmon gets none either.", "Up to 8 eV, the mean ε₂ of the transitions between bands has local peaks of 13 at 1.6 eV, 12 at 2.3 eV and 11 at 5.5 eV. It is already over 1 at 0.3 eV, the lowest energy that is looked at, so no onset is given.", "At 633 nm, depending on the polarisation, it reflects 39% across c and 32% along c, a contrast of 7 points.", "Between 0.5 and 5 eV, a small sphere of it in water absorbs with its most prominent peak at 4.05 eV, where its cross-section for each volume is 34 μm² per μm³ and ε is 0.89 + 7.0i for the polarisation that absorbs most. The sphere's plasmon needs ε₁ near −3.5 and a small ε₂.", "From 6.27 eV to 7.01 eV, ε₁ is negative for one polarisation and positive for another, and that is the widest of several such stretches. But to count as hyperbolic it has to be larger in size than ε₂ in both, and no such range is 0.05 eV wide. Within that stretch it comes nearest at 6.72 eV, where ε is 0.68 + 7.2i across c and −2.7 + 6.7i along c.", "The remaining notes are on the crystal's structure and ground state.", "The ground state's bands, in r²SCAN, touch or overlap only slightly, and that functional can close a real gap."]}, "run_times": {"this_property": ["r²SCAN single point with independent-particle optics (26 atoms, 196 k-points, 306 bands, k·p interpolation between the k-points): 69 s on 16 vCPUs (AMD EPYC)."]}}